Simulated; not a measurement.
{"formula": "Mg5NiAg6", "space_group": "Immm", "property": "orbital make-up of the electronic states", "method": {"name": "r²SCAN, with Löwdin's projections of the states", "program": "our DFT code", "known_error": "In our tests on 61 crystals, our DFT code and VASP agreed within 0.05 eV on a centre and 1 point on a share nine times in ten, but another choice of orbitals often changes a share by 10 to 60% of itself, and typically moves a centre by 0.1 eV, or by 0.3 for an early metal's d and 0.7 for a metal's p."}, "notes": ["Our DFT code projects the states on free atoms' orbitals, made orthogonal by Löwdin's method, and our own script averages over energy, so counts and shares are approximate.", "A shell's centre is the mean energy of the middle 80% of its filled states, over all its element's atoms, and its marks are the means around their 10% and 90% points. Its count includes its share of the bonds, so a formally empty shell has one too.", "Energies are from the Fermi level, and states are counted down to −12 eV. A shell may have gaps between its marks, so its centre is a mean and needn't be a level. Weight in a distant band can pull a mark far out, and the centre too.", "Densities of states are of both spins, and are converged to about 5%, except beside narrow peaks and in dips. Those at the Fermi level are averaged over about 0.1 eV, so beside a steep edge they take in its tail."], "caution": "Some of these results are doubtful; see the notes after them.", "values": {"filled_shells": {"Ni 3d": {"electrons_per_atom": 9.0, "centre_eV": -0.99, "lower_mark_eV": -2.2, "upper_mark_eV": -0.5}, "Ag 4d": {"electrons_per_atom": 9.9, "centre_eV": -5.3, "lower_mark_eV": -6.1, "upper_mark_eV": -4.4}}, "states_at_the_fermi_level_per_eV_per_atom": 0.39, "mean_states_per_eV_per_atom_in_ranges_from_the_fermi_level": {"−1.5 to 0 eV": 0.72, "−0.3 to 0 eV": 0.42, "0 to 0.3 eV": 0.33, "0 to 1.5 eV": 0.27}, "shares_at_the_fermi_level_percent": {"Ni 3d": 23, "Ag 4d": 5, "the rest": 72}, "states_at_the_fermi_level_per_eV_per_atom_of_its_element": {"Ni 3d": 1.09, "Ag 4d": 0.037}}, "structure": {"cell": {"a": 4.581, "b": 6.521, "c": 13.782}, "sites": [["Mg", "2a", 0, 0, 0], ["Mg", "4i", 0, 0, 0.3291], ["Mg", "4j", 0.5, 0, 0.166], ["Ni", "2d", 0.5, 0, 0.5], ["Ag", "4h", 0, 0.2313, 0.5], ["Ag", "8l", 0, 0.2616, 0.1583]], "relaxed_in": "r²SCAN", "starting_structure": "a calculated one from the Alexandria database"}, "ground_state": {"method": "r²SCAN", "program": "our DFT code", "energy_above_hull_meV_per_atom": 70, "magnetic_order": "none"}, "notes_on_the_results": {"notes": ["Within 1.5 eV of the Fermi level the density of states, per eV and atom and averaged over about 0.1 eV, is highest (1.40) at −1.00 eV. It stays above half of that from −1.23 to −0.58 eV. Within 1.5 eV of the Fermi level it is lowest (0.23) at +1.35 eV.", "The rest of the states lies in shells that aren't named, such as most elements' outer s, or in no orbital, as between the atoms. At the Fermi level it is so large that the named shells are a poor description. Most metals' empty p shells aren't projected on, so their neighbours' counts and shares take in part of that weight."]}, "run_times": {"this_property": ["Our DFT code, r²SCAN single point with density of states (12 atoms, 8×8×8 k-mesh, 15×15×15 k-mesh for the density of states): 46 s on 16 vCPUs (AMD EPYC)."]}}